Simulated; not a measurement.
{"material": "amorphous W₅₃Y₄₇", "nominal_atomic_percent": {"W": 53.0, "Y": 47.0}, "how_its_cells_were_made": "The learned potential PET-MAD-S 1.6 cooled 6 melts of about 100 atoms (starting temperature 2400 to 2700 K) at 19 to 21 K/ps, with its pressure corrected to DFT's, to 45% of their starting temperature, and then to 300 K in a few ps. VASP, in r²SCAN at one k-point, without spin, then relaxed each glass's atoms and volume at 0 K. So fast a quench leaves more disorder than a real glass has, and the composition may really crystallise or unmix.", "caution": "Some of these results are doubtful; see the notes after them.", "cell": "Number 6 of 6. One cell's values scatter about the glass's.", "atoms_in_the_cell": {"W": 54, "Y": 48}, "structure": {"method": "A learned potential's quench, relaxed in r²SCAN by VASP.", "cubic_cell_side_angstrom": 13.416, "positions_angstrom": {"W": [[8.23, 9.42, 12.02], [9.84, 3.17, 10.13], [1.9, 7.02, 3.08], [0.66, 6.0, 0.59], [3.66, 2.58, 12.72], [12.43, 12.62, 6.75], [11.66, 2.51, 0.75], [3.25, 6.34, 5.71], [0.81, 5.26, 4.96], [13.09, 0.13, 4.21], [2.83, 3.74, 6.11], [12.04, 2.89, 11.69], [4.66, 2.2, 7.23], [0.59, 11.72, 2.36], [6.36, 1.53, 5.21], [0.86, 8.72, 1.29], [4.81, 2.66, 9.87], [1.77, 2.49, 10.99], [9.4, 11.0, 3.13], [11.91, 9.61, 2.43], [11.7, 4.47, 4.8], [10.28, 13.28, 4.85], [11.77, 7.65, 0.7], [0.59, 9.31, 4.02], [0.44, 4.24, 2.42], [10.08, 10.87, 11.66], [11.97, 11.2, 4.41], [0.79, 3.39, 13.13], [3.1, 4.39, 3.52], [0.89, 2.57, 4.33], [0.21, 3.59, 7.01], [1.66, 5.78, 7.75], [1.41, 11.61, 5.13], [0.7, 7.63, 6.04], [13.34, 10.16, 6.62], [2.42, 3.25, 8.66], [11.72, 5.32, 12.71], [12.75, 6.91, 3.23], [11.46, 2.29, 3.33], [12.23, 5.94, 6.92], [7.81, 13.07, 6.03], [2.35, 13.37, 3.43], [6.41, 0.63, 8.23], [3.0, 4.78, 0.98], [11.05, 3.73, 7.78], [2.64, 2.21, 1.85], [7.81, 1.67, 10.25], [9.85, 9.68, 0.85], [11.38, 4.97, 1.79], [10.14, 11.46, 6.61], [3.88, 1.8, 4.52], [0.27, 1.3, 1.82], [12.04, 1.78, 6.03], [10.76, 8.46, 11.71]], "Y": [[5.44, 10.57, 12.26], [9.22, 5.96, 6.46], [3.25, 9.28, 5.79], [1.71, 11.32, 8.51], [11.18, 12.75, 1.65], [3.31, 10.24, 2.54], [0.43, 7.75, 11.74], [2.98, 8.15, 9.1], [7.89, 12.09, 10.04], [6.07, 0.98, 12.41], [13.0, 1.39, 9.13], [2.96, 5.21, 11.3], [5.39, 10.54, 8.72], [8.94, 6.68, 13.37], [3.65, 0.14, 10.08], [9.13, 9.22, 8.82], [5.52, 2.71, 2.03], [8.63, 4.52, 3.01], [4.68, 5.28, 8.33], [12.75, 8.15, 8.85], [0.37, 0.29, 12.33], [11.09, 8.63, 5.7], [7.98, 12.09, 0.36], [4.57, 12.52, 6.17], [9.81, 0.68, 8.16], [10.29, 0.5, 11.8], [7.46, 3.6, 8.15], [9.04, 3.29, 13.11], [9.5, 7.67, 3.14], [8.59, 1.08, 2.64], [3.49, 7.74, 0.09], [4.97, 7.05, 3.41], [12.73, 10.6, 13.02], [6.41, 4.21, 11.41], [7.53, 10.19, 5.34], [6.17, 7.62, 6.84], [2.37, 10.43, 11.77], [5.75, 12.77, 3.14], [6.33, 7.55, 10.66], [6.95, 9.28, 1.67], [9.98, 6.05, 9.98], [11.94, 11.35, 9.48], [1.74, 0.84, 6.68], [13.22, 4.79, 9.94], [5.81, 4.41, 5.16], [5.96, 5.69, 0.77], [3.25, 12.98, 0.48], [9.16, 2.65, 5.5]]}}, "density": {"method": "The volume that VASP's r²SCAN gave after the learned potential's quench.", "known_error": "Against 31 measured amorphous metals it was 3% high on average, and its root-mean-square error in a change was 9%.", "g_per_cm3": 9.76}, "resistivity": {"method": "Calculated by the Kubo–Greenwood formula, in r²SCAN without spin, by our plane-wave PAW DFT code, at 500 eV on a shifted 3×3×3 mesh. The formula's delta function is broadened to a half-width of 0.1 eV at 1/e of its height. The conductivity is averaged over the axes. The structure is VASP's relaxed one, with no thermal motion, so the temperature enters only by the Fermi function. Spin–orbit coupling, localisation beyond the cell, and a real sample's impurities, voids and surfaces are left out.", "known_error": "It narrowly missed our bar on 93 measured amorphous metals with under 40% of Mn, Fe and Co. It was about 10% low on average, and the root-mean-square error of the logarithm was 26% (32% among films), against 53% for one constant. By a split made afterwards, the 71 that are based on transition metals give 21% against 28%, with 83% of clearly different pairs in the right order, where our bar is 85%. All ten that measure over 300 µΩ cm came out at 0.4 to 0.7 of that. Only one of the 93 held nitrogen, and none was a boride or phosphide of an early transition metal.", "at_300_k_microohm_cm": 208.0, "at_other_broadenings_microohm_cm": {"0.05 eV": 211.0, "0.2 eV": 204.0, "0.4 eV": 188.0}, "notes_on_the_results": {"cautions": ["The ten checked alloys that were calculated at over 200 µΩ cm came out at 0.5 to 1.4 of their measured values, and mostly too low."]}}, "density_of_states": {"method": "Our sums over the same levels, in r²SCAN without spin, by our plane-wave PAW DFT code, each broadened by exp(−x²/s²) with s = 0.15 eV, and counting both spins.", "known_error": "It wasn't checked against measurements. A measured Sommerfeld coefficient is larger than the bare one, by the electrons' coupling to vibrations and spins.", "at_the_fermi_level_per_ev_and_atom": 0.92}, "notes_on_the_results": {"caution": ["Some or all of this alloy's cells have partly unmixed, into domains about as wide as a cell. So the values can depend on the cell's size, and needn't be a uniform glass's."]}, "run_times": ["r²SCAN ground state and Kubo–Greenwood sums in our DFT code (102 atoms): 451 s on 16 vCPUs (AMD EPYC)."]}